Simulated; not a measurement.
{"formula": "Bi4MgS7", "space_group": "Cm", "property": "band gap under pressure", "method": {"name": "r²SCAN+rVV10, from cells of slightly less and more volume with the shape and atoms relaxed, at 0 K", "program": "dft", "known_error": "In our tests of r²SCAN on nine mostly stiff crystals without moments, the gap's dE/d ln V was on average 1.0 eV from the measured one and its dE/dP 7 meV per GPa, though a soft crystal's error per GPa can be many times that."}, "notes": ["The remaining notes are on the crystal's structure and ground state.", "Without spin–orbit coupling, the gap in r²SCAN+rVV10 of a compound of Pb, Bi or Po can be far wider than the real one, as it is in PbTe and Bi₂Te₃.", "With spin–orbit coupling a gap in r²SCAN+rVV10 is usually too narrow, so it needn't be nearer the real one than the gap without."], "caution": "Some of these results are doubtful; see the notes after them.", "values": {"gap_slope_with_pressure_meV_per_GPa": -37.1, "gap_slope_with_log_volume_eV": 1.4, "least_direct_gap_slope_with_log_volume_eV": 1.4, "hydrostatic_bulk_modulus_GPa": 37.8}, "structure": {"cell": {"a": 12.886, "b": 3.947, "c": 12.023, "beta": 105.45}, "sites": [["Bi", "2a", 0, 0, 0], ["Bi", "2a", 0.1488, 0, 0.4322], ["Bi", "2a", 0.3107, 0, 0.1561], ["Bi", "2a", 0.6603, 0, 0.7467], ["Mg", "2a", 0.8982, 0, 0.5737], ["S", "2a", 0.0268, 0, 0.7719], ["S", "2a", 0.2847, 0, 0.6383], ["S", "2a", 0.3425, 0, 0.9466], ["S", "2a", 0.528, 0, 0.5348], ["S", "2a", 0.6608, 0, 0.0412], ["S", "2a", 0.7701, 0, 0.3745], ["S", "2a", 0.9664, 0, 0.2128]], "relaxed_in": "r²SCAN+rVV10", "starting_structure": "a calculated one from the Alexandria database"}, "ground_state": {"method": "r²SCAN+rVV10", "program": "dft", "energy_above_hull_meV_per_atom": 18, "band_gap_eV": 1.48, "band_gap_with_spin_orbit_eV": 0.68, "magnetic_order": "none"}, "notes_on_the_results": {"notes": ["With 2% less and more volume (steps of 0.02 in ln V), and the shape and atoms relaxed, the pressure changes by +0.82 and −0.69 GPa, which is a bulk modulus of 37.8 GPa. Each 1% of volume changes a by 0.23%, b by 0.22% and c by 0.52%, and the angles too.", "The r²SCAN+rVV10 gap changes by −30 meV when squeezed and by +26 meV when stretched, so dE/d ln V is 1.40 eV and dE/dP is −37.1 meV per GPa.", "The gap stays direct, so the least direct gap has nearly the same slope.", "Its elastic constants didn't settle whether the structure is mechanically stable, and these results are for it with its symmetry kept.", "Spin–orbit coupling more than halves the gap in r²SCAN+rVV10, so these values, which leave it out, may be far off."]}, "run_times": {"this_property": ["r²SCAN+rVV10 relaxation in a fixed cell, 9 runs (12 atoms, 120 k-points): from 19 s (4 steps) to 44 s (7 steps) on 16 vCPUs (AMD EPYC), summing to 4.0 min.", "r²SCAN+rVV10 single point with band energies, 3 runs (12 atoms, 36 k-points): from 9 s (bands at 36 k-points) to 13 s (bands at 52 k-points) on 16 vCPUs (AMD EPYC), summing to 32 s.", "Together these used 73 vCPU-minutes."]}}